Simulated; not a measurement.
{"formula": "Ba2CaWN4", "space_group": "Pmmn", "property": "relaxed structure and formation energy", "method": {"name": "r²SCAN", "program": "dft", "known_error": "On compounds other than oxides and halides in our tests, it missed measured formation enthalpies by 0.06 eV per atom and volumes by 1.6% on average. Its competing phases and elements may have used any of our builds. Put on one zero, their energies agreed within 0.13 meV per atom in nine of ten, but about one magnetic run in fifty ended in another state."}, "notes": ["A learned potential took the relaxation's first steps, and DFT finished it. No distortion of lower symmetry was looked for, except any that an order of spins or orbitals brings, so the crystal may be unstable against one.", "The values with spin–orbit coupling rest on a further run, with no atom moved. All the others leave it out.", "The hull is built from a list of measured and predicted phases of these elements, in the same method. Most of those were relaxed by a learned potential and then loosely by DFT, which in a few left the potential's cell as it was.", "In our tests the cohesive energies of 22 transition metals missed by 0.4 eV per atom on average, and a compound carries its elements' errors in proportion.", "A label such as N1 counts that element's sites, in the structure's order.", "The formation energy is relative to bcc Ba, fcc Ca, bcc W and N₂ molecules.", "The gap in r²SCAN is typically 20 to 30% too narrow, by our tests."], "values": {"formation_energy_eV_per_atom": -1.148, "energy_above_hull_meV_per_atom": 63, "cohesive_energy_eV_per_atom": 5.31, "band_gap_eV": 1.7, "gap_is_direct": false, "least_direct_gap_eV": 1.9, "density_g_per_cm3": 5.93, "volume_Å3_per_atom": 19.43, "magnetic_order": "none", "formation_energy_with_spin_orbit_eV_per_atom": -1.143, "band_gap_with_spin_orbit_eV": 1.7, "least_direct_gap_with_spin_orbit_eV": 1.9, "dimensions_of_bonding": 3, "is_polar": false, "nearest_neighbours_Å": {"W–N": 1.87, "Ca–N": 2.3, "Ba–N": 2.68}, "neighbours": {"Ba": "7 N at 2.68 to 3.21 Å [1 more N at 3.81 Å]", "Ca": "4 N (2 at 2.30 and 2 at 2.42 Å) [CaN₄, with angles of 90, 104 and 141°]", "W": "4 N (2 at 1.87 and 2 at 1.88 Å) [WN₄ tetrahedron, angles 105 to 117°]", "N1": "1 W at 1.87 Å, 1 Ca at 2.42 Å and 3 Ba (1 at 2.68 and 2 at 3.21 Å)", "N2": "1 W at 1.88 Å, 1 Ca at 2.30 Å and 4 Ba (2 at 2.85 and 2 at 2.98 Å)"}, "shortest_distances_of_other_pairs_Å": {"Ba–W": 3.44, "Ba–Ca": 3.55, "Ba–Ba": 3.83, "Ca–W": 3.88}, "lowest_mixture_of_other_formulas": [{"formula": "Ba3WN4", "space_group": "Pbca", "share_of_atoms": 0.5, "formation_energy_eV_per_atom": -1.139, "structure_is_from": "the Materials Project"}, {"formula": "BaCa2WN4", "space_group": "Pbca", "share_of_atoms": 0.5, "formation_energy_eV_per_atom": -1.249, "structure_is_from": "the Materials Project"}], "energy_above_that_mixture_meV_per_atom": 46}, "measured": ["Measured on Ba2CaWN4 (Fddd): volume 18.27 Å³/atom (293 K, diffraction)."], "structure": {"origin_choice": 2, "cell": {"a": 6.203, "b": 7.76, "c": 6.457}, "sites": [["Ba", "4e", 0.25, 0.0031, 0.2346], ["Ca", "2a", 0.25, 0.25, 0.7723], ["W", "2b", 0.25, 0.75, 0.7974], ["N", "4e", 0.25, 0.5437, 0.6465], ["N", "4f", 0.5109, 0.25, 0.0248]], "relaxed_in": "r²SCAN", "before_relaxation": {"source": "a calculated one from the Alexandria database", "space_group": "Pmmn", "origin_choice": 2, "cell": {"a": 6.255, "b": 7.839, "c": 6.508}, "sites": [["Ba", "4e", 0.25, 0.0035, 0.2343], ["Ca", "2a", 0.25, 0.25, 0.7727], ["W", "2b", 0.25, 0.75, 0.7981], ["N", "4e", 0.25, 0.5434, 0.6472], ["N", "4f", 0.5106, 0.25, 0.0232]]}}, "notes_on_the_results": {"notes": ["Through its 7 N, Ba shares edges with 6 Ba, 3 Ca and 3 W, and corners with 6 Ba, 1 Ca and 1 W. Through its 4 N, Ca shares edges with 6 Ba, and corners with 2 Ba and 4 W. Through its 4 N, W shares edges with 6 Ba, and corners with 2 Ba and 4 Ca.", "The crystal lies 63 meV per atom above another structure of this formula, one built by analogy with a form of Ba₂CaMoN₄, in space group Pbca. That structure has a formation energy of −1.212 eV per atom and 19.4 Å³ per atom, and is listed with 64 atoms in its primitive cell. On its own mesh of k-points, that structure's gap is 2.8 eV in r²SCAN.", "Another structure of this formula, a measured one (COD 8101305) in space group Fddd, lies 52 meV per atom below the crystal.", "No moments survive from a start with parallel spins.", "The band gap is indirect, from the zone-boundary point k = (0, 0, 0.5) to Γ. The least direct gap lies at a point near k = (0, 0, 0.17). Here k is in the reciprocal axes of the conventional cell."]}, "run_times": {"relaxation_and_ground_state": ["The learned potential PET-MAD, first guess at the structure, which DFT may not use (16 atoms): 12 s on 4 vCPUs (AMD EPYC).", "r²SCAN single point, 3 runs (16 atoms): from 9 s (24 k-points) to 23 s (120 k-points) on 4 vCPUs (AMD EPYC), summing to 50 s.", "r²SCAN relaxation (16 atoms, 36 k-points, 6 steps): 19 s on 4 vCPUs (AMD EPYC).", "r²SCAN single point with band energies (16 atoms, 36 k-points, bands at 56 k-points): 8 s on 16 vCPUs (AMD EPYC).", "r²SCAN single point with band energies (16 atoms, 36 k-points, bands at 15 k-points): 13 s on 4 vCPUs (AMD EPYC).", "r²SCAN+SOC single point with band energies (16 atoms, 24 k-points, bands at 15 k-points): 13 s on 16 vCPUs (AMD EPYC).", "Together these used 12 vCPU-minutes."]}}